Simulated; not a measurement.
{"formula": "CrN", "space_group": "Fm-3m", "property": "relaxed structure and ground state", "method": {"name": "PBE+U (U = 2.8 eV on Cr)", "program": "dft", "in_general": "The crystal is relaxed with density functional theory in a plane-wave PAW code, using PBE+U, with spin. That is PBE, a GGA functional, with Dudarev's U of 2.4 eV on V, 2.8 eV on Cr, 3.9 eV on Mn, 3.5 eV on Fe, 3.32 eV on Co, 6.2 eV on Ni, 4.38 eV on Mo and 6.2 eV on W. DFT starts from a learned potential's guess (PET-MAD or PET-OMat) where that lies near the starting structure, and from the starting structure too where the guess goes far. A few collinear magnetic orders are tried wherever a moment survives, and the relaxation keeps the starting symmetry unless such an order, or an order of the orbitals, lowers it. All this is at 0 K, for perfectly ordered crystals, without zero-point energy, spin–orbit coupling or long-range dispersion forces. Each U acts on the metal's d orbitals, made orthogonal to its neighbours' orbitals. The values are those that Wang et al. use (2021, Sci. Rep. 11, 15496), but we refitted V's, Cr's and Fe's to measured enthalpies, since theirs act on other orbitals and are too strong on these. With a U the d electrons can settle in several states, so the DFT code searches for the lowest within the cell. Where its orbitals have less symmetry than the crystal, the atoms are free to follow.", "caveats": ["The U was chosen for oxides and halides, and favours moments. In our tests of r²SCAN+U the alloy FeAl, which has no magnetic order, got 2.7 μB on Fe.", "The reference energies of O₂, F₂, Cl₂ and each metal with a U, and most values of U, were fitted to measured formation enthalpies, which may have included this crystal's."]}, "notes": ["The U was chosen for oxides and halides, and favours moments. In our tests of r²SCAN+U the alloy FeAl, which has no magnetic order, got 2.7 μB on Fe."], "caution": "Some of these results are doubtful; see the notes after them.", "structure": {"cell": {"a": 4.203}, "sites": [["Cr", "4a", 0, 0, 0], ["N", "4b", 0.5, 0.5, 0.5]], "relaxed_in": "PBE+U (U = 2.8 eV on Cr)", "starting_structure": "a measured one from the Crystallography Open Database", "before_relaxation": {"space_group": "Fm-3m", "cell": {"a": 4.148}, "sites": [["Cr", "4a", 0, 0, 0], ["N", "4b", 0.5, 0.5, 0.5]]}}, "values": {"volume_Å3_per_atom": 9.28, "density_g_per_cm3": 5.9, "formation_energy_eV_per_atom": -0.418, "band_gap_eV": 0.57, "least_direct_gap_eV": 0.88, "magnetic_order": "antiferromagnetic", "net_spin_moment_μB_per_formula_unit": 0.0, "largest_atomic_spin_moment_μB": 2.51}, "measured": ["Measured at an unlisted temperature: a = 4.148 Å (Nolze et al., Mineralogical Magazine, 2006; COD 9016422). The relaxed volume is 4.0% larger."], "notes_on_the_results": {"notes": ["Relaxed CrN: space group Fm-3m, 2 atoms in the primitive cell, 9.28 Å³ per atom, 5.90 g/cm³", "Neighbours: Cr has 6 N at 2.10 Å and 12 Cr at 2.97 Å [CrN₆ octahedron]. N has 6 Cr at 2.10 Å.", "Formation energy: −0.418 eV per atom, from Cr's fitted energy and N₂ molecules.", "Magnetism: antiferromagnetic, with no net moment. Spins are opposed in half of the Cr–Cr pairs at 2.97 Å and in all at 4.20 Å. The spins form alternating (111) layers, 2.4 Å apart. The pairs that N bridges at over 140° are Cr–N–Cr at 4.20 Å (180°), all opposed. The moments within atomic spheres, whose radii are about 0.4 of each atom's shortest bond and so grow with it, are Cr ±2.51 μB.", "This is the lowest state found from nine collinear starts. On the structure relaxed from parallel spins, rougher runs with fewer k-points give the states these energies in meV per Cr, by the share of Cr–Cr pairs that are opposed: this order (half at 3.00 Å and all at 4.24 Å), −139; 7/12 at 3.00 Å and half at 4.24 Å, −125; half at 3.00 Å and 2/3 at 4.24 Å, −122; 2/3 at 3.00 Å and 1/3 at 4.24 Å, −121; parallel, 0. With each relaxed and with the full k-points, this state lies 167 meV per Cr below parallel spins. The list leaves out further states, from −93 up. In the list, the state at 0 is a metal.", "This order strains the crystal by up to 3.0%, which is averaged out in the structure above.", "Occupations of the d shells' natural orbitals, out of 1 for each spin, with U = 2.8 eV on Cr: Cr, majority 0.98 × 3, 0.40 × 2 and minority 0.26 × 2, 0.11 × 3.", "Band gap (PBE+U): 0.57 eV, indirect. The least direct gap is 0.88 eV. That is in the zone of the magnetic cell, which is twice as large as the crystal's primitive cell and folds its bands.", "The formation energy rests on energies that were fitted to oxides and halides. In our tests in r²SCAN+U such fitted energies missed the enthalpies of 11 chalcogenides and nitrides of Ti, Cr, Mn, Ce and uranium by 0.05 eV per atom on average. Several other such compounds missed by 0.25 to 0.8, and crystals like those get no formation energy here."], "on_the_method": {"caveats": ["The formation energy rests on energies that were fitted to oxides and halides. In our tests in r²SCAN+U such fitted energies missed the enthalpies of 11 chalcogenides and nitrides of Ti, Cr, Mn, Ce and uranium by 0.05 eV per atom on average."]}}, "run_times": {"this_calculation": ["PBE+U single point, 19 runs: from 1 s (2 atoms, 8×8×8 k-mesh, spin-polarised) to 44 s (8 atoms, 864 k-points, spin-polarised) on 4 vCPUs, summing to 2.2 min.", "PBE+U single point (8 atoms, 1,024 k-points, spin-polarised, light settings): 9 s on 16 vCPUs (Intel Xeon).", "PBE+U search for the lowest filling of the orbitals (2 atoms, 5×5×5 k-mesh, spin-polarised, light settings): 1 s on 4 vCPUs (Intel Xeon).", "PBE+U relaxation, 5 runs (spin-polarised): from 11 s (4 atoms, 500 k-points, 4 steps) to 93 s (8 atoms, 240 k-points, 9 steps) on 4 vCPUs, summing to 3.0 min.", "PBE+U single point with band energies, 3 runs (4 atoms, 1,728 k-points, spin-polarised): from 11 s (bands at 36 k-points) to 16 s (bands at 301 k-points) on 4 vCPUs (Intel Xeon), summing to 38 s.", "Together these used 26 vCPU-minutes."]}}